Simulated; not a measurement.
{"formula": "Li4BeF6", "space_group": "Cc", "property": "spin–orbit splittings at the band edges", "method": {"name": "r²SCAN with spin–orbit coupling", "program": "dft", "known_error": "In our tests on 11 semiconductors with no atom heavier than tellurium, r²SCAN's split-off energies were typically 5% under the measured ones (in Carrier and Wei, arXiv:cond-mat/0403409), while its gaps are usually too narrow, and its spin splittings have had only one test against measurement (Sakano et al., arXiv:1205.3005)."}, "notes": ["The bands, and so the gap, were made self-consistent with spin–orbit coupling, with no atom moved.", "The remaining notes are on the crystal's structure and ground state.", "The gap of a halide in r²SCAN is typically 25 to 35% too narrow, by our tests."], "structure": {"cell": {"a": 9.331, "b": 5.343, "c": 9.378, "beta": 110.71}, "sites": [["Li", "4a", 0, 0.0917, 0], ["Li", "4a", 0.1371, 0.28, 0.3401], ["Li", "4a", 0.3172, 0.3932, 0.681], ["Li", "4a", 0.3444, 0.1094, 0.9914], ["Be", "4a", 0.0717, 0.2297, 0.7486], ["F", "4a", 0.1272, 0.4684, 0.6925], ["F", "4a", 0.1332, 0.0105, 0.1997], ["F", "4a", 0.1356, 0.2385, 0.9234], ["F", "4a", 0.3244, 0.2405, 0.503], ["F", "4a", 0.397, 0.2836, 0.1782], ["F", "4a", 0.4502, 0.2907, 0.8792]], "relaxed_in": "r²SCAN", "starting_structure": "a calculated one from the Alexandria database"}, "values": {"r²SCAN_gap_without_the_coupling_eV": 8.88, "r²SCAN_gap_with_the_coupling_eV": 8.87, "valence_top_at": "Γ", "conduction_bottom_at": "Γ", "valence_spin_splitting_meV": 0, "valence_spin_splitting_coefficient_α_eV_Å": "under 0.05", "conduction_spin_splitting_meV": 0, "conduction_spin_splitting_coefficient_α_eV_Å": "under 0.05"}, "ground_state": {"method": "r²SCAN", "program": "dft", "energy_above_hull_meV_per_atom": 46, "magnetic_order": "none"}, "notes_on_the_results": {"notes": ["Without the coupling, neither edge is a threefold level that lies clear of the other bands, so no split-off energy is given.", "Spins at the valence edge: the band's two branches lie within 1 meV of each other. Near Γ they have no splitting that is linear in k, or one with a coefficient under 0.05 eV Å. The fit gives about 0.038, which is too small to be resolved here.", "Spins at the conduction edge: the band's two branches lie within 1 meV of each other. Near Γ they have no splitting that is linear in k, or one with a coefficient under 0.05 eV Å."]}, "run_times": {"this_property": ["r²SCAN+SOC single point with band energies (22 atoms, 50 k-points, with a search for the band edges over many further k-points): 30 s on 16 vCPUs (Intel Xeon)."]}}